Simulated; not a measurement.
{"formula": "C26H20B2Cl2N4O4", "space_group": "P-1", "property": "band gap under pressure", "method": {"name": "r²SCAN+rVV10, from cells of slightly less and more volume with the shape and atoms relaxed, at 0 K", "program": "dft", "known_error": "In our tests of r²SCAN on nine mostly stiff crystals without moments, the gap's dE/d ln V was on average 1.0 eV from the measured one and its dE/dP 7 meV per GPa, though a soft crystal's error per GPa can be many times that."}, "notes": ["Its molecules, chains or layers are only weakly bound to one another, so the modulus, and any slope per GPa, is rough."], "caution": "Some of these results are doubtful; see the notes after them.", "structure": {"cell": {"a": 6.608, "b": 9.403, "c": 10.296, "alpha": 111.38, "beta": 92.48, "gamma": 98.26}, "sites": [["C", "2i", 0.0163, 0.1978, 0.1339], ["C", "2i", 0.0407, 0.7252, 0.734], ["C", "2i", 0.0794, 0.0272, 0.5579], ["C", "2i", 0.0875, 0.7752, 0.3229], ["C", "2i", 0.1025, 0.6412, 0.204], ["C", "2i", 0.1263, 0.8399, 0.9816], ["C", "2i", 0.2344, 0.6853, 0.7147], ["C", "2i", 0.2492, 0.8316, 0.4387], ["C", "2i", 0.2701, 0.5703, 0.1981], ["C", "2i", 0.3237, 0.8026, 0.9678], ["C", "2i", 0.3737, 0.7247, 0.8323], ["C", "2i", 0.4199, 0.7537, 0.4286], ["C", "2i", 0.4302, 0.6279, 0.311], ["H", "2i", 0.021, 0.4005, 0.8806], ["H", "2i", 0.0821, 0.8996, 0.0852], ["H", "2i", 0.1683, 0.1682, 0.121], ["H", "2i", 0.2745, 0.6255, 0.6102], ["H", "2i", 0.2841, 0.4691, 0.1067], ["H", "2i", 0.2569, 0.1954, 0.8297], ["H", "2i", 0.4374, 0.4298, 0.6983], ["H", "2i", 0.4468, 0.019, 0.7003], ["H", "2i", 0.4611, 0.2022, 0.484], ["H", "2i", 0.5263, 0.6958, 0.8178], ["B", "2i", 0.4824, 0.8473, 0.0998], ["O", "2i", 0.3483, 0.2234, 0.9163], ["O", "2i", 0.4421, 0.9528, 0.2236], ["N", "2i", 0.072, 0.1521, 0.6733], ["N", "2i", 0.2415, 0.9552, 0.5532], ["Cl", "2i", 0.1384, 0.3248, 0.4119]], "relaxed_in": "r²SCAN+rVV10", "starting_structure": "a measured one from the Crystallography Open Database"}, "values": {"gap_slope_with_pressure_meV_per_GPa": -73.9, "gap_slope_with_log_volume_eV": 0.91, "least_direct_gap_slope_with_log_volume_eV": 0.93, "hydrostatic_bulk_modulus_GPa": 12.3}, "ground_state": {"method": "r²SCAN+rVV10", "program": "dft", "energy_above_hull_meV_per_atom": 270, "band_gap_eV": 1.29, "magnetic_order": "none"}, "notes_on_the_results": {"notes": ["With 2% less and more volume (steps of 0.02 in ln V), and the shape and atoms relaxed, the pressure changes by +0.27 and −0.23 GPa, which is a bulk modulus of 12.3 GPa. Each 1% of volume changes a by 0.29%, b by 0.51% and c by 0.26%, and the angles too.", "The r²SCAN+rVV10 gap changes by −19 meV when squeezed and by +17 meV when stretched, so dE/d ln V is 0.91 eV and dE/dP is −73.9 meV per GPa.", "The gap stays direct, so the least direct gap has nearly the same slope.", "A slope of under 1 eV in the volume is within the method's error, so even its sign is unsure.", "The remaining notes are on the crystal's structure and ground state.", "Its volume ends 7% smaller than in the measured structure from which it began. The calculation leaves out thermal and zero-point expansion.", "In our tests on crystals of molecules, so narrow a gap in r²SCAN+rVV10 was typically 25 to 40% narrower than HSE06's, which may itself be too narrow."]}, "run_times": {"this_property": ["r²SCAN+rVV10 relaxation in a fixed cell, 11 runs (58 atoms, 80 k-points): from 50 s (1 step) to 4.2 min (7 steps) on 16 vCPUs (Intel Xeon), summing to 23 min.", "r²SCAN+rVV10 single point with band energies, 3 runs (58 atoms, 24 k-points): from 24 s (bands at 57 k-points) to 50 s (bands at 81 k-points) on 16 vCPUs (Intel Xeon), summing to 1.7 min.", "Together these used 6.5 vCPU-hours."]}}